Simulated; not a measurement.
{"formula": "LiAc2MnO6", "space_group": "Fm-3m", "property": "magnetic ordering temperature, exchange couplings and magnons", "method": {"name": "r²SCAN linear response, with a classical Monte Carlo", "program": "The DFT code and UppASD 6.0.2"}, "notes": ["These values belong to the calculated collinear order, which may well not be the real one, and another order would have others.", "The spins are turned slightly, with all the electrons free to relax, and the energy is mapped on E = −Σ J e·e over pairs of unit vectors, so a positive J favours parallel spins.", "The response leaves out the U with which the crystal was relaxed.", "The Curie–Weiss temperature is much rougher than an ordering temperature, and can have the wrong sign where couplings compete.", "A coupling's neighbours are the number of such pairs that an atom of its first site has, on average.", "The values leave out spin–orbit coupling.", "The remaining notes are on the crystal's structure and ground state.", "r²SCAN+U can choose the wrong magnetic order, or give one to a crystal that really has none."], "caution": "Some of these results are doubtful; see the notes after them.", "values": {"curie_temperature_K": 167, "mean_field_temperature_K": 188, "curie_weiss_temperature_K": 188, "model_keeps_the_order": true, "magnon_bandwidth_meV": 62, "mean_spins_with_what_they_induce_μB": {"Mn": 2.01}, "chief_couplings": [{"pair": "Mn–Mn", "distance_Å": 5.52, "neighbours": 12, "J_meV": 3.07}, {"pair": "Mn–Mn", "distance_Å": 9.57, "neighbours": 24, "J_meV": 0.14}, {"pair": "Mn–Mn", "distance_Å": 11.05, "neighbours": 12, "J_meV": 0.43}]}, "structure": {"cell": {"a": 7.811}, "sites": [["Li", "4a", 0, 0, 0], ["Mn", "4b", 0.5, 0.5, 0.5], ["Ac", "8c", 0.25, 0.25, 0.25], ["O", "24e", 0.2591, 0, 0]], "relaxed_in": "r²SCAN+U (U = 1.7 eV on Mn)", "starting_structure": "a calculated one from the Alexandria database"}, "ground_state": {"method": "r²SCAN+U", "program": "dft", "energy_above_hull_meV_per_atom": 48, "magnetic_order": "ferromagnetic", "kind_of_order_is_decided_in_this_method": false}, "notes_on_the_results": {"notes": ["An oxide or a halide without a gap is often a false metal, whose couplings can be far from the real crystal's.", "In this calculation it is a metal.", "All of one atom's couplings add up to: Mn +48.7 meV. The model fades them out between 12 and 24 Å, and each sum is of the faded ones, though the chief couplings are given whole.", "In the model this order is stable against every small turn, so no spiral, canting or other order lies lower.", "The magnons are from linear spin-wave theory without anisotropy, and the stiffness D of ħω = Dq² is 448 meV Å². That is an exchange stiffness A of 3.0 pJ/m. But the long waves depend too much on distant couplings for that to be given as a value. The higher magnons would be broadened by the electrons' spin flips.", "The response is on a k-mesh of 729 points, with a smearing of 0.1 eV.", "A metal's distant couplings converge slowly. In our test on 142 metals of up to 16 atoms, by the force theorem, a k-mesh 1.5 times as fine, with the couplings faded out by 36 Å, changed the mean-field temperature by a median 1%. It changed those stiffnesses and magnon speeds that we would give as values by a median 3%, and one in ten by over 14%, and it reversed the order's stability against small turns in 9 of the metals.", "The remaining notes are on the crystal's structure and ground state.", "The crystal's relaxation began in space group C2/m with 10 atoms in the primitive cell, and ended within 0.03 Å of the higher symmetry of space group Fm-3m.", "The magnetic order is undecided, since the states that were compared may fill their orbitals differently.", "The crystal comes out as a metal with its U, which suits insulators: a U favours moments, and an order of charges or orbitals that would open a gap can be missed."]}, "run_times": {"this_property": ["r²SCAN single point (10 atoms, 5×5×5 k-mesh, spin-polarised, light settings): 2.3 min on 4 vCPUs (Intel Xeon).", "r²SCAN single point with exchange couplings (10 atoms, 9×9×9 k-mesh, spin-polarised): 9.4 min on 4 vCPUs (Intel Xeon).", "UppASD, classical Heisenberg Monte Carlo temperature scan with the model's ground state and spin waves (1 spin and 229 couplings per cell, supercells of some thousands of spins): 3.2 min on 2 vCPUs (AMD EPYC).", "Together these used 53 vCPU-minutes."]}}